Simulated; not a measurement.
{"formula": "CeRu2P2", "space_group": "I4/mmm", "property": "surface energy and work function", "of": {"face": "(1 0 1)", "termination": "P, with Ru at 0.46 Å beneath it as cut"}, "method": {"name": "r²SCAN on a slab", "program": "dft", "known_error": "In our r²SCAN tests on four faces of Fe and Ni, work functions were 0.25 to 1.0 eV too low, and Fe's mean surface energy matched measurement; other magnets' are untested."}, "notes": ["The slab was started in the crystal's magnetic order, and no other was tried at the face.", "Its f electrons can settle in other orbitals than the crystal's, which isn't checked directly. In our tests that moved a metal's surface energy by about 0.1 J/m², and made an oxide's far too high.", "The surface stress is rough: in our test on one face of a metal, it went from 0.8 to 1.9 N/m with the mesh and the thickness.", "The moments are sizes, for each element's outermost atoms, however deep those lie. Each is within a sphere whose radius is about 0.4 of its atom's shortest bond, so a change in that bond at the face changes the value by that alone.", "The slab is bare and stoichiometric. A learned potential (PET-OMat) chose its cut and starting positions, from which r²SCAN relaxed it. A reconstruction may have been missed, and no other thickness was tried.", "The remaining notes are on the crystal's structure and ground state.", "r²SCAN leaves the 4f electron of trivalent Ce at the Fermi level, which can make an insulator a metal. A partly filled 4f shell has several states in r²SCAN, and a calculation can end in one that is up to 0.1 eV per atom above the lowest.", "r²SCAN can give a metal moments that are too large, or that the real one lacks, and can choose the wrong order."], "caution": "Some of these results are doubtful; see the notes after them.", "structure": {"cell": {"a": 4.059, "c": 9.802}, "sites": [["Ce", "2a", 0, 0, 0], ["Ru", "4d", 0, 0.5, 0.25], ["P", "4e", 0, 0, 0.3714]], "relaxed_in": "r²SCAN", "starting_structure": "a calculated one from the Materials Project", "slab": {"atoms": 15, "thickness_A": 11.3, "surface_cell": {"a": 4.06, "b": 5.68, "gamma": 110.9}}}, "values": {"surface_energy_J_per_m2": 1.44, "work_function_eV": 4.7, "tensile_surface_stress_averaged_over_directions_N_per_m": 0.8, "outer_atoms_move_out_from_slab_middle_A": {"P": 0.04}, "moment_within_spheres_of_topmost_atoms_μB": {"Ce": 0.88}, "their_moment_within_spheres_in_the_crystal_μB": {"Ce": 0.71}}, "ground_state": {"method": "r²SCAN", "program": "dft", "energy_above_hull_meV_per_atom": 0, "magnetic_order": "ferromagnetic", "kind_of_order_is_decided_in_this_method": false}, "notes_on_the_results": {"notes": ["Those differ slightly, which adds to the error of any difference between the runs, and can by itself fail a check.", "The cut breaks 18.6 Ce–P (3.14 Å), 9.3 Ce–Ru (3.18 Å), 9.3 Ru–P (2.35 Å), 9.3 Ru–Ru (2.87 Å) and 4.6 P–P (2.52 Å) bonds per nm², for the two new faces together.", "The remaining notes are on the crystal's structure and ground state.", "Learned potentials relaxed some other structures of this formula and put them higher, and DFT didn't calculate them, so one may still be lower.", "The magnetic order is undecided, since the lowest states are too close to rank with confidence."]}, "run_times": {"this_property": ["The learned potential PET-OMat, first guess at the structure, which DFT may not use (5 atoms): 9 s on 4 vCPUs (AMD EPYC).", "The learned potential PET-OMat, screening and relaxations of candidate slabs, 3 runs (at most 96 atoms): from 29 s (1 face) to 2.1 min (13 faces) on 16 vCPUs, summing to 3.2 min.", "r²SCAN relaxation in a fixed cell, 2 runs (spin-polarised, cell with vacuum): 3.0 min (15 atoms, 81 k-points, 6 steps) and 9.6 min (30 atoms, 49 k-points, 5 steps) on 16 vCPUs (AMD EPYC).", "r²SCAN single point (15 atoms, 196 k-points, spin-polarised, cell with vacuum): 2.3 min on 16 vCPUs (AMD EPYC).", "r²SCAN single point (30 atoms, 100 k-points, spin-polarised, cell with vacuum): 50 min on 32 vCPUs (Intel Xeon).", "r²SCAN single point, 5 runs (spin-polarised): from 11 s (5 atoms, 14×14×14 k-mesh) to 2.2 min (25 atoms, 98 k-points, cell with vacuum) on 16 vCPUs (AMD EPYC), summing to 4.2 min.", "r²SCAN single point (5 atoms, 2,548 k-points, spin-polarised): 97 s on 4 vCPUs (AMD EPYC).", "r²SCAN relaxation in a fixed cell, 2 runs (spin-polarised, cell with vacuum): 46 s (15 atoms, 81 k-points, 6 steps) and 2.6 min (25 atoms, 45 k-points, 8 steps) on 16 vCPUs (AMD EPYC).", "Together these used 34 vCPU-hours.", "These runs were for 4 cuts of its faces together."]}}